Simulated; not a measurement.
{"formula": "Zr2Be17", "space_group": "R-3m", "property": "plasma frequency and Fermi velocity", "method": {"name": "r²SCAN", "program": "The DFT code and BoltzTraP2 26.3.1", "known_error": "In our tests on 28 metals, its plasma frequencies missed the measured ones by 13% in the median and were mostly too high, most of all in the magnets Fe and FeSn, at 1.7 and 2.6 times the measured."}, "notes": ["BoltzTraP2 interpolated the bands from 7743 irreducible k-points. The sums over the Fermi surface are at 300 K, without spin–orbit coupling. The plasma frequency is Drude's, unscreened. All electrons are taken to have one mean free path λ, which isn't calculated. Correlations that make electrons heavier are left out."], "structure": {"cell": {"a": 7.51, "c": 10.975}, "sites": [["Zr", "6c", 0, 0, 0.3374], ["Be", "6c", 0, 0, 0.0963], ["Be", "9d", 0.5, 0, 0.5], ["Be", "18f", 0.2867, 0, 0], ["Be", "18h", 0.166, 0.834, 0.4911]], "relaxed_in": "r²SCAN", "starting_structure": "a calculated one from the Materials Project"}, "values": {"plasma_frequency_eV": 4.12, "rms_fermi_velocity_1e5_m_per_s": 6.11, "resistivity_times_mean_free_path_1e-16_ohm_m2": 18.7, "lowest_plasma_frequency_eV": 4.1, "highest_plasma_frequency_eV": 4.16, "resistivity_times_mean_free_path_along_best_axis_1e-16_ohm_m2": 18.3, "resistivity_times_mean_free_path_along_worst_axis_1e-16_ohm_m2": 18.9}, "ground_state": {"method": "r²SCAN", "program": "dft", "energy_above_hull_meV_per_atom": 0, "magnetic_order": "none"}, "notes_on_the_results": {"notes": ["The plasma frequency is 4.10 eV in the ab plane and 4.16 along c, with a root mean square of 4.12.", "The resistivity times λ is 18.9 × 10⁻¹⁶ Ω m² in the ab plane and 18.3 along c, with a harmonic mean of 18.7."]}, "run_times": {"this_property": ["r²SCAN single point with band energies, 15 runs (19 atoms, 7×7×7 k-mesh): from 6 s (bands at 58 k-points) to 33 s (bands at 1,935 k-points) on 16 vCPUs (AMD EPYC), summing to 4.3 min.", "BoltzTraP2, band interpolation and Boltzmann transport, 5 runs (19 atoms): from 4 s (3 bands, 58 irreducible k-points) to 29 s (4 bands, 2,288 irreducible k-points) on 4 vCPUs (Intel Xeon), summing to 51 s.", "BoltzTraP2, band interpolation and Boltzmann transport (19 atoms, 4 bands, 7,743 irreducible k-points): 3.9 min on 32 vCPUs (AMD EPYC).", "Together these used 3.3 vCPU-hours."]}}